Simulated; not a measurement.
{"formula": "La2Co3", "space_group": "P-3m1", "property": "Bader charges", "method": {"name": "r²SCAN+rVV10, with Bader's analysis of the density", "program": "our DFT code", "known_error": "In our tests on over 100 crystals, our DFT code's and VASP's mean charges of an element differed by 0.01 e in the median, and by about 0.3 e at most, in perchlorates, where our DFT code's match a calculation with all the electrons."}, "notes": ["Sites are numbered by element in the order of the structure's list, and are given only where an element's atoms differ by 0.05 e or more.", "A Bader charge is not an oxidation state: in a salt it's usually smaller, and in an alloy it also counts how the atoms share the space.", "Our own script averages the atoms' charges, and gives any maximum of the density on a bond between two like atoms of a non-metal or metalloid to those atoms.", "The remaining notes are on the crystal's structure and ground state.", "r²SCAN puts the magnetic metals Cr, Fe and Co too low in energy beside many of their compounds, so one that has been made can seem unstable, most of all where that element is among its competing phases.", "r²SCAN+rVV10 can give a metal moments that are too large, or that the real one lacks, and can choose the wrong order."], "caution": "Some of these results are doubtful; see the notes after them.", "values": {"mean_charges_e": null}, "structure": {"cell": {"a": 4.066, "c": 7.943}, "sites": [["La", "2d", "1/3", "2/3", 0.3027], ["Co", "1a", 0, 0, 0], ["Co", "2d", "1/3", "2/3", 0.9601]], "relaxed_in": "r²SCAN+rVV10", "starting_structure": "a calculated one from the Alexandria database"}, "ground_state": {"method": "r²SCAN+rVV10", "program": "our DFT code", "energy_above_hull_meV_per_atom": 37, "magnetic_order": "ferromagnetic"}, "notes_on_the_results": {"notes": ["A run for this analysis departs from the ground state's: a moment differs by 0.19 μB. So one of the two isn't converged, or they are in different states. For that reason its figures, which follow, don't count as the crystal's values.", "Bader charges, in e, as each element's mean: La +0.74 and Co −0.49.", "Where an element's atoms differ, their charges by site are: Co1 −0.37 and Co2 −0.55.", "The atoms' regions have mean volumes, in Å³, of: La 33.2 and Co 15.8.", "The remaining notes are on the crystal's structure and ground state.", "The crystal's strongest bonds, judged by their lengths, formed layers before its relaxation, and now form a three-dimensional network.", "Another structure of this formula, a measured one (COD 1524411) in space group Cmce, lies 5 meV per atom below the crystal."]}, "run_times": {"this_property": ["Our DFT code, r²SCAN+rVV10 single point with Bader charges (5 atoms, 972 k-points, spin-polarised): 42 s on 16 vCPUs (AMD EPYC)."]}}